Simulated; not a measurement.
{"formula": "C10H7Br2NO2", "space_group": "P-1", "property": "effective masses", "method": {"name": "r²SCAN+rVV10 without spin–orbit coupling or phonons, as the bare bands' conductivity masses, averaged over each edge's carriers at 300 K", "program": "The DFT code and BoltzTraP2 26.3.1"}, "notes": ["A carrier's mass is the harmonic mean over directions.", "The distance to the next band is the least at one k-point, among the states within 0.1 eV of the edge.", "Coordinates of k are in the reciprocal axes of the conventional cell.", "The remaining notes are on the crystal's structure and ground state.", "In a crystal of molecules, the gap in r²SCAN+rVV10 was typically 35 to 45% narrower than by G₀W₀ in our tests."], "values": {"electron_mass_mₑ": 9.2, "electron_masses_by_direction_mₑ": {"at 9° from a": 4.9, "at 13° from the normal to the ac plane": 12, "at 18° from the normal to the ab plane": 28}, "electron_density_of_states_mass_mₑ": 12, "effective_density_of_conduction_states_at_300_K_per_cm3": 1.1e+21, "conduction_bottom_at": "zone-boundary point k = (0, 0, 0.5)", "distance_to_the_next_conduction_band_eV": 0.0, "hole_mass_mₑ": 4.4, "hole_masses_by_direction_mₑ": {"at 19° from c": 2.3, "at 20° from b": 6.1, "at 5° from the normal to the bc plane": 11}, "hole_density_of_states_mass_mₑ": 4.0, "effective_density_of_valence_states_at_300_K_per_cm3": 2e+20, "valence_top_at": "zone-boundary point k = (0.5, −0.5, 0)", "distance_to_the_next_valence_band_eV": 0.04}, "structure": {"cell": {"a": 7.059, "b": 7.234, "c": 10.875, "alpha": 89.67, "beta": 98.34, "gamma": 112.78}, "sites": [["C", "2i", 0.0472, 0.242, 0.4842], ["C", "2i", 0.0594, 0.1883, 0.3642], ["C", "2i", 0.0899, 0.6891, 0.3525], ["C", "2i", 0.1136, 0.3329, 0.6864], ["C", "2i", 0.1154, 0.852, 0.7247], ["C", "2i", 0.1354, 0.7476, 0.4827], ["C", "2i", 0.2278, 0.6512, 0.2797], ["C", "2i", 0.2812, 0.5698, 0.0823], ["C", "2i", 0.2964, 0.8386, 0.6944], ["C", "2i", 0.309, 0.7889, 0.5739], ["H", "2i", 0.198, 0.1773, 0.3394], ["H", "2i", 0.2065, 0.3765, 0.7774], ["H", "2i", 0.189, 0.5272, 0.9902], ["H", "2i", 0.3421, 0.2975, 0.5986], ["H", "2i", 0.3278, 0.45, 0.1177], ["H", "2i", 0.4182, 0.7077, 0.0804], ["H", "2i", 0.4493, 0.7793, 0.5517], ["O", "2i", 0.1469, 0.6037, 0.1592], ["O", "2i", 0.4014, 0.6591, 0.3221], ["N", "2i", 0.1945, 0.2924, 0.5896], ["Br", "2i", 0.1042, 0.9287, 0.889], ["Br", "2i", 0.4697, 0.1185, 0.1822]], "relaxed_in": "r²SCAN+rVV10", "starting_structure": "a measured one from the Crystallography Open Database"}, "ground_state": {"method": "r²SCAN+rVV10", "program": "dft", "energy_above_hull_meV_per_atom": 273, "magnetic_order": "none"}, "notes_on_the_results": {"notes": ["The conduction band comes within 0.02 eV of its bottom at the zone-boundary point k = (0.5, −0.5, 0) too."], "on_the_method": {"known_error": "We have no test on crystals of molecules or on bands as narrow as its electrons' and holes', whose masses depend strongly on the functional, and whose real carriers often hop as small polarons."}}, "run_times": {"this_property": ["r²SCAN+rVV10 single point with band energies, 6 runs (44 atoms, 24 k-points): from 8 s (bands at 1 k-point) to 47 s (bands at 320 k-points) on 16 vCPUs, summing to 3.0 min.", "BoltzTraP2, band interpolation and Boltzmann transport (44 atoms, 6 bands, 587 irreducible k-points): 5 s on 4 vCPUs (Intel Xeon).", "Together these used 48 vCPU-minutes."]}}